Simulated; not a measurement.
{"formula": "SrNi4Ga8", "space_group": "I4/mmm", "property": "relaxed structure and formation energy", "method": {"name": "r²SCAN", "program": "dft", "known_error": "On alloys and other crystals with few anions or none in our tests, it missed measured formation enthalpies by 0.05 eV per atom and volumes by 1.5% on average. Its competing phases and elements may have used any of our builds. Put on one zero, their energies agreed within 0.13 meV per atom in nine of ten, but about one magnetic run in fifty ended in another state."}, "notes": ["A learned potential took the relaxation's first steps, and DFT finished it. No distortion of lower symmetry was looked for, except any that an order of spins or orbitals brings, so the crystal may be unstable against one.", "The hull is built from a list of measured and predicted phases of these elements, in the same method. Most of those were relaxed by a learned potential and then loosely by DFT, which in a few left the potential's cell as it was.", "In our tests the cohesive energies of 22 transition metals missed by 0.4 eV per atom on average, and a compound carries its elements' errors in proportion.", "The states at the Fermi level are averaged over about 0.1 eV.", "A label such as Ga1 counts that element's sites, in the structure's order.", "The formation energy is relative to fcc Sr (ferromagnetic in r²SCAN, unlike the real metal; the moments lower that metal by about 8 meV per Sr atom), ferromagnetic fcc Ni and α-Ga.", "Our list of phases has no other structure of this formula, so none was compared."], "values": {"formation_energy_eV_per_atom": -0.353, "energy_above_hull_meV_per_atom": 114, "cohesive_energy_eV_per_atom": 3.67, "band_gap_eV": 0.0, "states_at_fermi_level_per_eV_per_atom": 0.33, "unenhanced_sommerfeld_coefficient_mJ_per_K2_per_mol_of_atoms": 0.77, "density_g_per_cm3": 7.68, "volume_Å3_per_atom": 14.64, "magnetic_order": "none", "dimensions_of_bonding": 3, "is_polar": false, "nearest_neighbours_Å": {"Ni–Ga": 2.51, "Sr–Ga": 2.98}, "neighbours": {"Sr": "12 Ga (4 at 2.98 and 8 at 3.23 Å) and 8 Ni at 3.31 Å", "Ni": "8 Ga (4 at 2.51 and 4 at 2.64 Å), 2 Ni at 2.56 Å and 2 Sr at 3.31 Å [icosahedron]", "Ga1": "4 Ni at 2.64 Å, 9 Ga (5 at 2.66 to 2.76 and 4 at 3.18 Å) and 1 Sr at 2.98 Å", "Ga2": "4 Ni at 2.51 Å, 6 Ga (2 at 2.70, 2 at 2.76 and 2 at 2.78 Å) and 2 Sr at 3.23 Å [distorted icosahedron]"}, "lowest_mixture_of_other_formulas": [{"formula": "Ni2Ga3", "space_group": "P-3m1", "share_of_atoms": 0.769, "formation_energy_eV_per_atom": -0.426, "structure_is_from": "the Materials Project"}, {"formula": "SrGa2", "space_group": "P6/mmm", "share_of_atoms": 0.231, "formation_energy_eV_per_atom": -0.602, "structure_is_from": "the Materials Project"}], "energy_above_that_mixture_meV_per_atom": 114}, "structure": {"cell": {"a": 8.619, "c": 5.124}, "sites": [["Sr", "2a", 0, 0, 0], ["Ni", "8f", 0.25, 0.25, 0.25], ["Ga", "8i", 0.3456, 0, 0], ["Ga", "8j", 0.2721, 0.5, 0]], "relaxed_in": "r²SCAN", "before_relaxation": {"source": "a calculated one from the Alexandria database", "space_group": "I4/mmm", "cell": {"a": 8.735, "c": 5.184}, "sites": [["Sr", "2a", 0, 0, 0], ["Ni", "8f", 0.25, 0.25, 0.25], ["Ga", "8i", 0.3454, 0, 0], ["Ga", "8j", 0.2732, 0.5, 0]]}}, "notes_on_the_results": {"notes": ["No lower state came from starting with parallel or opposed spins."]}, "run_times": {"relaxation_and_ground_state": ["The learned potential PET-OMat, first guess at the structure, which DFT may not use (13 atoms): 8 s on 4 vCPUs (AMD EPYC).", "r²SCAN single point, 8 runs (13 atoms): from 10 s (192 k-points, light settings) to 51 s (500 k-points) on 4 vCPUs (Intel Xeon), summing to 3.6 min.", "r²SCAN single point, 4 runs (spin-polarised, light settings): from 13 s to 20 s (both of those: 26 atoms, 80 k-points) on 16 vCPUs, summing to 67 s.", "r²SCAN relaxation (13 atoms, 180 k-points, 5 steps): 5 s on 16 vCPUs (AMD EPYC).", "r²SCAN single point with band energies (13 atoms, 256 k-points, bands at 140 k-points): 12 s on 16 vCPUs (AMD EPYC).", "Together these used 37 vCPU-minutes."]}}